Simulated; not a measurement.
{"material": "GaAs/Si₀.₀₃₁₂₅Ge₀.₉₆₈₇₅ on Ge(110)", "family": "junctions between semiconductors of different families", "design": {"substrate": "Ge", "face": "110", "first": "GaAs", "second": "Si0.03125Ge0.96875"}, "junction": "GaAs/Si₀.₀₃₁₂₅Ge₀.₉₆₈₇₅ on Ge(110)", "substrate": "Ge", "face": "110", "method": "VASP. Each layer is strained to the substrate's lattice and relaxed in r²SCAN+rVV10. Its band edges are HSE06's, plus the shift that spin–orbit coupling gives the valence edge in r²SCAN. A superlattice of the two, relaxed in r²SCAN, lines them up. An alloy's conduction edge is the centre of its lowest unfolded valley. Its valence edge comes from the centre of its cell's three top levels, split again by the standard three-band formula, with its parents' calculated splitting under this strain and the cell's own strength of spin–orbit coupling.", "check_against_measurements": {"summary": "Against 14 measured junctions between families, the barrier for holes missed by 0.38 eV on average and by up to 0.75. Ten have germanium or its tin alloy as one side, six of them from one laboratory, and all ten steps came out too large in size. Only two join a III–V to a II–VI, and both came out about 0.2 eV too small. The other two, with silicon and copper chloride, came out 0.6 eV too small, and silicon-rich layers were left out of these rules after that was seen. Ten were measured on (001), where the offset depends on the interface's make-up, and all were calculated on (110). Barriers for electrons missed by 0.34 on average, their changes were no better than predicting none, and the gaps weren't scored.", "properties": {"barrier for holes": {"bar": "missed, with values 0.38 eV off on average against a bar of 0.34, though its error in a change is 0.17 where predicting no change has 0.49", "least_change_taken_as_resolved": "0.65 eV"}}, "failed": {"barrier for electrons": "an error in a change of 0.34 eV, against a bar of 0.17 and 0.33 for predicting no change"}}, "limits": "The atoms are at rest and the interfaces abrupt. Each layer is taken as coherent and uniform, whether or not it could be grown so. This method's gaps are mostly too small, by up to about 0.3 eV in cubic III–V compounds, 0.5 in cubic II–VI ones and 0.9 in ZnO, so it can close a narrow gap that is really open. Real interfaces between families mix and dope each other, which is left out. Against the centre of the top levels in cells of 256 atoms, in r²SCAN without spin–orbit coupling, an alloy's valence edge was mostly within 0.04 eV, but up to 0.12 too low in alloys of very unlike anions, whose highest, partly localised level lay up to 0.18 above it. The small cell also mixes the valleys, so the conduction edge can lie 0.3 eV above the cell's lowest level, and is then uncertain by about 0.1.", "definition": "A barrier is the step in energy that a carrier meets in passing from the first layer into the second, as the mean of the superlattice's two interfaces. For electrons it is the second layer's conduction edge less the first's, and for holes the first layer's valence edge less the second's.", "barriers_eV": {"HSE06": {"electrons": -0.016, "holes": -0.586}, "HSE06 with spin–orbit coupling": {"electrons": -0.016, "holes": -0.567}}, "alignment_as_calculated": "of type I, with both carriers in the second layer, though its smaller barrier is near enough to zero for the method's error to change the type", "first_layer": {"material": "GaAs", "cell": "four atoms", "unstrained_a_by_Vegards_law_A": 5.651, "mean_strain_in_plane_percent": -0.02, "strain_along_growth_axis_percent": 0.01, "mean_tensile_stress_in_plane_GPa": -0.1, "mean_bond_lengths_A": {"Ga–As": 2.447}, "band_gap_eV": {"HSE06": 1.414, "HSE06 with spin–orbit coupling": 1.306}, "HSE06_valleys_above_conduction_edge_eV": {"Γ": [0.0], "L": [0.35, 0.35, 0.35, 0.35], "Δ": [0.62, 0.62, 0.62], "X": [0.65, 0.65, 0.65]}, "r2SCAN_splitting_of_top_two_valence_bands_eV": 0.001, "structure_before_relaxing": {"cell_A": [[3.995, 0.0, 0.0], [0.0, 5.65, 0.0], [0.0, 0.0, 3.996]], "symbols": ["Ga", "As", "Ga", "As"], "positions_A": [[0.0, 0.0, 0.999], [0.0, 1.412, 2.997], [1.998, 2.825, 2.997], [1.998, 4.238, 0.999]]}, "structure_after_relaxing": {"cell_A": [[3.995, 0.0, 0.0], [0.0, 5.65, 0.0], [0.0, 0.0, 3.996]], "symbols": ["Ga", "As", "Ga", "As"], "positions_A": [[0.0, 0.0, 0.999], [0.0, 1.412, 2.997], [1.998, 2.825, 2.997], [1.998, 4.238, 0.999]]}}, "second_layer": {"material": "Si0.03125Ge0.96875", "cell": "one special quasirandom structure of 32 atoms", "unstrained_a_by_Vegards_law_A": 5.643, "mean_strain_in_plane_percent": 0.12, "strain_along_growth_axis_percent": -0.03, "mean_tensile_stress_in_plane_GPa": 0.3, "mean_bond_lengths_A": {"Ge–Ge": 2.448, "Si–Ge": 2.41}, "band_gap_eV": {"HSE06": 0.812, "HSE06 with spin–orbit coupling": 0.724}, "HSE06_valleys_above_conduction_edge_eV": {"L": [0.0, 0.0, 0.02, 0.02], "Γ": [0.15], "Δ": [0.22, 0.22, 0.22], "X": [0.4, 0.4, 0.39]}, "splitting_of_top_two_valence_bands_from_its_parents_under_this_strain_eV": 0.01, "small_cells_own_highest_level_above_the_valence_edge_eV": -0.0, "structure_before_relaxing": {"cell_A": [[7.99, 0.0, 0.0], [0.0, 11.3, 0.0], [0.0, 0.0, 7.974]], "symbols": ["Si", "Ge", "Ge", "Ge", "Ge", "Ge", "Ge", "Ge", "Ge", "Ge", "Ge", "Ge", "Ge", "Ge", "Ge", "Ge", "Ge", "Ge", "Ge", "Ge", "Ge", "Ge", "Ge", "Ge", "Ge", "Ge", "Ge", "Ge", "Ge", "Ge", "Ge", "Ge"], "positions_A": [[0.0, 0.0, 0.997], [0.0, 1.412, 2.99], [1.998, 2.825, 2.99], [1.998, 4.238, 0.997], [0.0, 0.0, 4.984], [0.0, 1.412, 6.978], [1.998, 2.825, 6.978], [1.998, 4.238, 4.984], [0.0, 5.65, 0.997], [0.0, 7.062, 2.99], [1.998, 8.475, 2.99], [1.998, 9.888, 0.997], [0.0, 5.65, 4.984], [0.0, 7.062, 6.978], [1.998, 8.475, 6.978], [1.998, 9.888, 4.984], [3.995, 0.0, 0.997], [3.995, 1.412, 2.99], [5.993, 2.825, 2.99], [5.993, 4.238, 0.997], [3.995, 0.0, 4.984], [3.995, 1.412, 6.978], [5.993, 2.825, 6.978], [5.993, 4.238, 4.984], [3.995, 5.65, 0.997], [3.995, 7.062, 2.99], [5.993, 8.475, 2.99], [5.993, 9.888, 0.997], [3.995, 5.65, 4.984], [3.995, 7.062, 6.978], [5.993, 8.475, 6.978], [5.993, 9.888, 4.984]]}, "structure_after_relaxing": {"cell_A": [[7.99, 0.0, 0.0], [0.0, 11.3, 0.0], [0.0, 0.0, 7.978]], "symbols": ["Si", "Ge", "Ge", "Ge", "Ge", "Ge", "Ge", "Ge", "Ge", "Ge", "Ge", "Ge", "Ge", "Ge", "Ge", "Ge", "Ge", "Ge", "Ge", "Ge", "Ge", "Ge", "Ge", "Ge", "Ge", "Ge", "Ge", "Ge", "Ge", "Ge", "Ge", "Ge"], "positions_A": [[-0.0, -0.001, 0.997], [0.0, 1.39, 2.965], [1.993, 2.818, 2.988], [1.998, 4.238, 0.997], [0.0, -0.001, 4.986], [-0.0, 1.39, 7.008], [1.993, 2.818, 6.985], [1.993, 4.231, 4.986], [0.0, 5.649, 0.997], [0.0, 7.063, 2.992], [1.993, 8.481, 2.988], [1.971, 9.91, 0.997], [0.0, 5.649, 4.986], [0.0, 7.063, 6.981], [1.993, 8.481, 6.985], [1.997, 9.888, 4.986], [3.995, -0.0, 0.997], [3.995, 1.414, 2.991], [5.997, 2.818, 2.988], [5.993, 4.238, 0.997], [3.995, -0.0, 4.986], [3.995, 1.414, 6.981], [5.997, 2.818, 6.985], [5.998, 4.231, 4.986], [3.995, 5.65, 0.997], [3.995, 7.07, 2.987], [5.997, 8.481, 2.988], [6.02, 9.91, 0.997], [3.995, 5.649, 4.986], [3.995, 7.07, 6.985], [5.997, 8.481, 6.985], [5.993, 9.888, 4.986]]}}, "superlattice_before_relaxing": {"cell_A": [[7.99, 0.0, 0.0], [0.0, 11.3, 0.0], [0.0, 0.0, 31.941]], "symbols": ["Ga", "As", "Ga", "As", "Ga", "As", "Ga", "As", "Ga", "As", "Ga", "As", "Ga", "As", "Ga", "As", "Ga", "As", "Ga", "As", "Ga", "As", "Ga", "As", "Ga", "As", "Ga", "As", "Ga", "As", "Ga", "As", "Ga", "As", "Ga", "As", "Ga", "As", "Ga", "As", "Ga", "As", "Ga", "As", "Ga", "As", "Ga", "As", "Ga", "As", "Ga", "As", "Ga", "As", "Ga", "As", "Ga", "As", "Ga", "As", "Ga", "As", "Ga", "As", "Si", "Ge", "Ge", "Ge", "Ge", "Ge", "Ge", "Ge", "Ge", "Ge", "Ge", "Ge", "Ge", "Ge", "Ge", "Ge", "Ge", "Ge", "Ge", "Ge", "Ge", "Ge", "Ge", "Ge", "Ge", "Ge", "Ge", "Ge", "Ge", "Ge", "Ge", "Ge", "Si", "Ge", "Ge", "Ge", "Ge", "Ge", "Ge", "Ge", "Ge", "Ge", "Ge", "Ge", "Ge", "Ge", "Ge", "Ge", "Ge", "Ge", "Ge", "Ge", "Ge", "Ge", "Ge", "Ge", "Ge", "Ge", "Ge", "Ge", "Ge", "Ge", "Ge", "Ge"], "positions_A": [[7.99, 0.0, 0.999], [7.99, 1.412, 2.997], [1.998, 2.825, 2.997], [1.998, 4.238, 0.999], [7.99, 0.0, 4.995], [7.99, 1.412, 6.993], [1.998, 2.825, 6.993], [1.998, 4.238, 4.995], [7.99, 0.0, 8.992], [7.99, 1.412, 10.99], [1.998, 2.825, 10.99], [1.998, 4.238, 8.992], [7.99, 0.0, 12.988], [7.99, 1.412, 14.986], [1.998, 2.825, 14.986], [1.998, 4.238, 12.988], [7.99, 5.65, 0.999], [7.99, 7.062, 2.997], [1.998, 8.475, 2.997], [1.998, 9.888, 0.999], [7.99, 5.65, 4.995], [7.99, 7.062, 6.993], [1.998, 8.475, 6.993], [1.998, 9.888, 4.995], [7.99, 5.65, 8.992], [7.99, 7.062, 10.99], [1.998, 8.475, 10.99], [1.998, 9.888, 8.992], [7.99, 5.65, 12.988], [7.99, 7.062, 14.986], [1.998, 8.475, 14.986], [1.998, 9.888, 12.988], [3.995, 0.0, 0.999], [3.995, 1.412, 2.997], [5.993, 2.825, 2.997], [5.993, 4.238, 0.999], [3.995, 0.0, 4.995], [3.995, 1.412, 6.993], [5.993, 2.825, 6.993], [5.993, 4.238, 4.995], [3.995, 0.0, 8.992], [3.995, 1.412, 10.99], [5.993, 2.825, 10.99], [5.993, 4.238, 8.992], [3.995, 0.0, 12.988], [3.995, 1.412, 14.986], [5.993, 2.825, 14.986], [5.993, 4.238, 12.988], [3.995, 5.65, 0.999], [3.995, 7.062, 2.997], [5.993, 8.475, 2.997], [5.993, 9.888, 0.999], [3.995, 5.65, 4.995], [3.995, 7.062, 6.993], [5.993, 8.475, 6.993], [5.993, 9.888, 4.995], [3.995, 5.65, 8.992], [3.995, 7.062, 10.99], [5.993, 8.475, 10.99], [5.993, 9.888, 8.992], [3.995, 5.65, 12.988], [3.995, 7.062, 14.986], [5.993, 8.475, 14.986], [5.993, 9.888, 12.988], [7.99, 11.299, 16.982], [0.0, 1.39, 18.95], [1.993, 2.818, 18.973], [1.998, 4.238, 16.982], [0.0, 11.299, 20.971], [0.0, 1.39, 22.993], [1.993, 2.818, 22.97], [1.993, 4.231, 20.971], [0.0, 5.649, 16.982], [0.0, 7.063, 18.977], [1.993, 8.481, 18.973], [1.971, 9.91, 16.982], [0.0, 5.649, 20.971], [0.0, 7.063, 22.966], [1.993, 8.481, 22.97], [1.997, 9.888, 20.971], [3.995, 11.3, 16.982], [3.995, 1.414, 18.976], [5.997, 2.818, 18.973], [5.993, 4.238, 16.982], [3.995, 11.3, 20.971], [3.995, 1.414, 22.966], [5.997, 2.818, 22.97], [5.998, 4.231, 20.971], [3.995, 5.65, 16.982], [3.995, 7.07, 18.973], [5.997, 8.481, 18.973], [6.02, 9.91, 16.982], [3.995, 5.649, 20.971], [3.995, 7.07, 22.97], [5.997, 8.481, 22.97], [5.993, 9.888, 20.971], [7.99, 11.299, 24.96], [0.0, 1.39, 26.928], [1.993, 2.818, 26.951], [1.998, 4.238, 24.96], [0.0, 11.299, 28.949], [0.0, 1.39, 30.971], [1.993, 2.818, 30.948], [1.993, 4.231, 28.949], [0.0, 5.649, 24.96], [0.0, 7.063, 26.955], [1.993, 8.481, 26.951], [1.971, 9.91, 24.96], [0.0, 5.649, 28.949], [0.0, 7.063, 30.944], [1.993, 8.481, 30.948], [1.997, 9.888, 28.949], [3.995, 11.3, 24.96], [3.995, 1.414, 26.954], [5.997, 2.818, 26.951], [5.993, 4.238, 24.96], [3.995, 11.3, 28.949], [3.995, 1.414, 30.944], [5.997, 2.818, 30.948], [5.998, 4.231, 28.949], [3.995, 5.65, 24.96], [3.995, 7.07, 26.95], [5.997, 8.481, 26.951], [6.02, 9.91, 24.96], [3.995, 5.649, 28.949], [3.995, 7.07, 30.948], [5.997, 8.481, 30.948], [5.993, 9.888, 28.949]]}, "superlattice_after_relaxing": {"cell_A": [[7.99, 0.0, 0.0], [0.0, 11.3, 0.0], [0.0, 0.0, 31.941]], "symbols": ["Ga", "As", "Ga", "As", "Ga", "As", "Ga", "As", "Ga", "As", "Ga", "As", "Ga", "As", "Ga", "As", "Ga", "As", "Ga", "As", "Ga", "As", "Ga", "As", "Ga", "As", "Ga", "As", "Ga", "As", "Ga", "As", "Ga", "As", "Ga", "As", "Ga", "As", "Ga", "As", "Ga", "As", "Ga", "As", "Ga", "As", "Ga", "As", "Ga", "As", "Ga", "As", "Ga", "As", "Ga", "As", "Ga", "As", "Ga", "As", "Ga", "As", "Ga", "As", "Si", "Ge", "Ge", "Ge", "Ge", "Ge", "Ge", "Ge", "Ge", "Ge", "Ge", "Ge", "Ge", "Ge", "Ge", "Ge", "Ge", "Ge", "Ge", "Ge", "Ge", "Ge", "Ge", "Ge", "Ge", "Ge", "Ge", "Ge", "Ge", "Ge", "Ge", "Ge", "Si", "Ge", "Ge", "Ge", "Ge", "Ge", "Ge", "Ge", "Ge", "Ge", "Ge", "Ge", "Ge", "Ge", "Ge", "Ge", "Ge", "Ge", "Ge", "Ge", "Ge", "Ge", "Ge", "Ge", "Ge", "Ge", "Ge", "Ge", "Ge", "Ge", "Ge", "Ge"], "positions_A": [[7.99, -0.024, 0.971], [7.99, 1.327, 3.015], [1.998, 2.738, 3.006], [1.997, 4.194, 1.026], [7.99, -0.074, 5.014], [7.99, 1.339, 7.011], [1.997, 2.752, 6.997], [1.997, 4.163, 4.998], [7.99, -0.072, 9.009], [7.99, 1.341, 11.009], [1.998, 2.752, 10.984], [1.997, 4.166, 8.99], [7.99, -0.09, 12.999], [7.99, 1.348, 15.001], [1.996, 2.797, 15.015], [1.996, 4.154, 12.979], [7.99, 5.626, 0.978], [7.99, 6.979, 3.019], [1.998, 8.388, 3.006], [1.998, 9.844, 1.026], [7.99, 5.575, 5.015], [7.99, 6.99, 7.008], [1.997, 8.403, 6.996], [1.998, 9.814, 4.998], [7.99, 5.578, 9.002], [7.99, 6.989, 10.999], [1.998, 8.399, 10.981], [1.998, 9.816, 8.99], [7.99, 5.564, 12.989], [7.99, 7.025, 14.961], [1.993, 8.463, 15.016], [1.999, 9.806, 12.972], [3.995, -0.023, 0.977], [3.995, 1.328, 3.018], [5.993, 2.738, 3.006], [5.993, 4.194, 1.026], [3.995, -0.074, 5.014], [3.995, 1.34, 7.008], [5.993, 2.752, 6.997], [5.993, 4.163, 4.998], [3.995, -0.072, 9.002], [3.995, 1.341, 10.998], [5.992, 2.752, 10.984], [5.993, 4.166, 8.99], [3.995, -0.085, 12.985], [3.995, 1.371, 14.961], [5.994, 2.797, 15.015], [5.995, 4.154, 12.979], [3.995, 5.626, 0.976], [3.995, 6.978, 3.018], [5.993, 8.388, 3.006], [5.992, 9.844, 1.026], [3.995, 5.575, 5.015], [3.995, 6.99, 7.009], [5.993, 8.403, 6.996], [5.993, 9.814, 4.998], [3.995, 5.577, 9.003], [3.995, 6.986, 11.002], [5.992, 8.399, 10.981], [5.993, 9.816, 8.99], [3.995, 5.566, 12.998], [3.995, 7.036, 14.97], [5.998, 8.463, 15.016], [5.992, 9.806, 12.972], [7.99, 11.335, 16.996], [-0.0, 1.471, 18.931], [1.991, 2.902, 18.972], [1.998, 4.267, 16.95], [-0.0, 11.374, 20.953], [-0.0, 1.463, 22.977], [1.992, 2.892, 22.971], [1.993, 4.305, 20.973], [-0.0, 5.675, 17.008], [-0.0, 7.149, 18.964], [1.993, 8.567, 18.971], [1.962, 9.944, 16.95], [-0.0, 5.723, 20.956], [0.0, 7.137, 22.953], [1.993, 8.555, 22.971], [1.997, 9.962, 20.972], [3.995, 11.32, 17.008], [3.995, 1.499, 18.961], [5.999, 2.902, 18.972], [5.992, 4.267, 16.95], [3.995, 11.374, 20.955], [3.995, 1.487, 22.954], [5.998, 2.892, 22.971], [5.997, 4.305, 20.973], [3.995, 5.676, 17.01], [3.995, 7.157, 18.96], [5.998, 8.567, 18.971], [6.028, 9.944, 16.95], [3.995, 5.723, 20.956], [3.995, 7.144, 22.957], [5.997, 8.555, 22.971], [5.994, 9.962, 20.972], [7.99, 11.374, 24.942], [0.0, 1.462, 26.906], [1.992, 2.892, 26.955], [1.998, 4.312, 24.962], [0.0, 11.387, 28.931], [0.0, 1.441, 30.964], [1.998, 2.851, 30.913], [1.995, 4.321, 28.95], [0.0, 5.724, 24.95], [0.0, 7.139, 26.944], [1.992, 8.559, 26.956], [1.969, 9.986, 24.961], [0.0, 5.737, 28.943], [0.0, 7.089, 30.976], [1.998, 8.498, 30.915], [1.997, 9.974, 28.957], [3.995, 11.374, 24.949], [3.995, 1.488, 26.943], [5.998, 2.892, 26.955], [5.992, 4.312, 24.962], [3.995, 11.387, 28.943], [3.995, 1.44, 30.975], [5.992, 2.851, 30.913], [5.995, 4.321, 28.95], [3.995, 5.726, 24.949], [3.995, 7.149, 26.936], [5.998, 8.559, 26.956], [6.022, 9.986, 24.961], [3.995, 5.737, 28.932], [3.995, 7.086, 30.97], [5.992, 8.498, 30.915], [5.993, 9.974, 28.957]]}, "run_times": ["r²SCAN+rVV10 relaxation of a strained layer in VASP, 2 runs (4 to 32 atoms): 59 to 2,300 s each on 16 vCPUs (AMD EPYC).", "r²SCAN and HSE06 levels of a strained layer in VASP, 2 runs (4 to 32 atoms): 190 to 3,986 s each on 16 vCPUs (AMD EPYC).", "r²SCAN levels of a strained layer, without and with spin–orbit coupling, in VASP, 2 runs (4 to 32 atoms): 41 to 894 s each on 16 vCPUs (Intel Xeon).", "r²SCAN relaxation of the superlattice in VASP (128 atoms): 1,489 s on 60 vCPUs (AMD EPYC)."]}